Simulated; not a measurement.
{"formula": "PbCO3", "space_group": "Pnma", "property": "relaxed structure and ground state", "method": {"name": "PBE+D3", "program": "dft", "in_general": "The crystal is relaxed with density functional theory in a plane-wave PAW code, using PBE+D3, with spin. That is PBE, a GGA functional, with the D3(BJ) correction for dispersion forces. DFT starts from a learned potential's guess (PET-MAD or PET-OMat) where that lies near the starting structure, and from the starting structure too where the guess goes far. A few collinear magnetic orders are tried wherever a moment survives, and the relaxation keeps the starting symmetry unless such an order lowers it. All this is at 0 K, for perfectly ordered crystals, without zero-point energy, spin–orbit coupling or a Hubbard U.", "caveats": ["Spin–orbit coupling, which is left out, may narrow this gap. In our tests on 186 insulators with lead, pooled over methods from PBE and r²SCAN to hybrids and G₀W₀, it took 0.3 eV off the gap in the median, and up to 1.4."]}, "caution": "Some of these results are doubtful; see the notes after them.", "structure": {"cell": {"a": 6.25, "b": 5.26, "c": 8.647}, "sites": [["Pb", "4c", 0.2462, 0.25, 0.0827], ["C", "4c", 0.0853, 0.25, 0.7392], ["O", "4c", 0.0943, 0.25, 0.5893], ["O", "8d", 0.0878, 0.0365, 0.8145]], "relaxed_in": "PBE+D3", "starting_structure": "a measured one from the Crystallography Open Database", "before_relaxation": {"space_group": "Pnma", "cell": {"a": 6.141, "b": 5.179, "c": 8.492}, "sites": [["Pb", "4c", 0.2456, 0.25, 0.083], ["C", "4c", 0.0872, 0.25, 0.7378], ["O", "4c", 0.0965, 0.25, 0.587], ["O", "8d", 0.0889, 0.0356, 0.814]]}}, "values": {"volume_Å3_per_atom": 14.21, "density_g_per_cm3": 6.24, "formation_energy_eV_per_atom": -1.439, "band_gap_eV": 3.29, "least_direct_gap_eV": 3.29, "magnetic_order": "none"}, "measured": ["Measured at an unlisted temperature: a = 6.141 Å, b = 5.179 Å and c = 8.492 Å (Chevrier et al., Zeitschrift für Kristallographie, 1992; COD 9008411). The relaxed volume is 5.2% larger. In the measured cell, the relaxed fractional coordinates put every atom within 0.03 Å of its measured place."], "notes_on_the_results": {"notes": ["Relaxed PbCO₃: space group Pnma, 20 atoms in the primitive cell, 14.21 Å³ per atom, 6.24 g/cm³", "Neighbours: Pb has 9 O at 2.64 to 2.81 Å. C has 3 O at 1.30 Å. O1 has 1 C at 1.30 Å and 3 Pb (1 at 2.64 and 2 at 2.81 Å). O2 has 1 C at 1.30 Å and 3 Pb (1 at 2.71, 1 at 2.72 and 1 at 2.76 Å). The shortest Pb–C distance is 3.14 Å.", "Formation energy: −1.439 eV per atom, from fcc Pb (space group Fm-3m), graphite (space group P6_3/mmc) and O₂ molecules.", "D3's coefficients for Pb aren't steady in this crystal. As its lengths go from 85% to 102%, their change moves D3's energy by 16.4 meV per atom, by the program s-dftd3. In our tests of HSE06+D3, crystals in which it moved by over 8 meV per atom typically came out 2% larger in volume than in r²SCAN+rVV10, and others 3% smaller. So this cell and its energy may be false.", "Magnetism: no moments survive from a start with parallel spins.", "Band gap (PBE+D3): 3.29 eV, direct, at Γ. Spin–orbit coupling, which is left out, may narrow this gap. In our tests on 186 insulators with lead, pooled over methods from PBE and r²SCAN to hybrids and G₀W₀, it took 0.3 eV off the gap in the median, and up to 1.4."], "on_the_method": {"caveats": ["D3's coefficients for Pb aren't steady in this crystal. As its lengths go from 85% to 102%, their change moves D3's energy by 16.4 meV per atom, by the program s-dftd3. In our tests of HSE06+D3, crystals in which it moved by over 8 meV per atom typically came out 2% larger in volume than in r²SCAN+rVV10, and others 3% smaller. So this cell and its energy may be false.", "D3's coefficients change steeply with this crystal's size, which may have given it a false cell, energy, modulus or magnetic order."]}}, "run_times": {"this_calculation": ["PBE+D3 single point (20 atoms, 36 k-points, spin-polarised): 12 s on 4 vCPUs (Intel Xeon).", "PBE+D3 relaxation (20 atoms, 36 k-points, 13 steps): 23 s on 4 vCPUs (Intel Xeon).", "PBE+D3 relaxation (20 atoms, 120 k-points, 2 steps): 5 s on 16 vCPUs (AMD EPYC).", "PBE+D3 single point with band energies (20 atoms, 36 k-points, bands at 73 k-points): 5 s on 16 vCPUs (AMD EPYC).", "PBE+D3 single point with band energies (20 atoms, 36 k-points, bands at 11 k-points): 10 s on 4 vCPUs (Intel Xeon).", "s-dftd3, D3 dispersion energies at several volumes (20 atoms): 2 s on 4 vCPUs (AMD EPYC).", "Together these used 5.8 vCPU-minutes."]}}